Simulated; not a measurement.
{"formula": "CuGa2SeS3", "space_group": "P1", "property": "electronic permittivity and Born charges", "method": {"name": "HSE06 perturbation theory, with the ions held, on the structure from r²SCAN, in its magnetic order", "program": "dft", "known_error": "In our tests of HSE06 on 15 magnetic insulators, beside four in which it gave no value or didn't finish, the electronic permittivity was typically 6% from the measured one, and no crystal's mean error was much over 10%, except in two compounds of Eu, whose values were 20 and 51% too high."}, "notes": ["HSE06, or a U, can also open a gap in a crystal that is really a metal, and an insulator's response then doesn't apply to it.", "The indices and the reflectance, at normal incidence, hold well below the gap and above the vibrations, and the polarisability is by Clausius and Mossotti's relation. A single permittivity is a mean over directions, and the single index and the reflectance follow from the mean electronic permittivity. The principal indices are listed lowest first, and the birefringence is their spread.", "Tensors have x along a and y in the plane of a and b, and a Born tensor is that of the atom at its site's listed position, with a row for each direction of the field. An element's sites are numbered in the structure's order.", "The structure's stability wasn't tested in HSE06.", "The remaining notes are on the crystal's structure and ground state.", "r²SCAN can give a metal moments that are too large, or that the real one lacks, and can choose the wrong order."], "caution": "Some of these results are doubtful; see the notes after them.", "values": {"electronic_permittivity": 9.72, "refractive_index": 3.12, "principal_refractive_indices": [2.751, 3.176, 3.391], "birefringence": 0.64, "reflectance_below_the_gap": 0.264, "electronic_polarisability_Å3_per_formula_unit": 26.4, "electronic_permittivity_tensor": [[10.6, 0.04, 1.38], [0.04, 9.8, -1.11], [1.38, -1.11, 8.77]], "born_charges_e": [{"site": "Cu", "mean": 1.58, "tensor": [[1.72, 0.48, -0.3], [1.01, 1.61, 0.37], [-0.23, 0.38, 1.41]]}, {"site": "Ga1", "mean": 2.96, "tensor": [[3.56, 0.06, -0.47], [-0.15, 3.36, 0.4], [0.29, -0.32, 1.96]]}, {"site": "Ga2", "mean": 2.66, "tensor": [[2.06, 0.64, 0.51], [-0.79, 2.38, -0.05], [0.31, 0.43, 3.54]]}, {"site": "Se", "mean": -1.14, "tensor": [[-1.3, 1.19, -0.19], [1.31, -0.94, -0.9], [-0.65, -0.43, -1.19]]}, {"site": "S1", "mean": -2.07, "tensor": [[-1.75, -1.6, -0.03], [-0.53, -2.43, 1.03], [-0.41, -0.03, -2.03]]}, {"site": "S2", "mean": -2.3, "tensor": [[-2.25, -1.21, -0.63], [-1.42, -2.28, -0.64], [0.73, -0.38, -2.37]]}, {"site": "S3", "mean": -1.7, "tensor": [[-2.06, 0.44, 1.11], [0.57, -1.71, -0.21], [-0.03, 0.35, -1.33]]}]}, "structure": {"cell": {"a": 5.355, "b": 5.391, "c": 6.327, "alpha": 113.67, "beta": 114.67, "gamma": 90.48}, "sites": [["Cu", "1a", 0, 0, 0], ["Ga", "1a", 0.5201, 0.491, 0.0096], ["Ga", "1a", 0.7782, 0.2543, 0.5176], ["Se", "1a", 0.3811, 0.8676, 0.2752], ["S", "1a", 0.1509, 0.1178, 0.7584], ["S", "1a", 0.6437, 0.6211, 0.7576], ["S", "1a", 0.9013, 0.3785, 0.2648]], "relaxed_in": "r²SCAN", "starting_structure": "a calculated one from the Open Quantum Materials Database"}, "ground_state": {"method": "r²SCAN", "program": "dft", "energy_above_hull_meV_per_atom": 83, "magnetic_order": "ferromagnetic"}, "notes_on_the_results": {"notes": ["Those differ slightly, which adds to the error of any difference between the runs, and can by itself fail a check.", "The field's first k-mesh was too coarse, so HSE06's response is from a finer one.", "The crystal has no gap in r²SCAN, and a separate run found one of 0.41 eV in HSE06.", "Where the gap without exact exchange is narrow or closed, as it is here, HSE06's electronic permittivity can be far off."]}, "run_times": {"this_property": ["HSE06 single point (7 atoms, 4×4×4 k-mesh, spin-polarised): 91 s on 16 vCPUs (Intel Xeon).", "HSE06 DFPT permittivity and Born charges with their ground state (7 atoms, 4×4×4 k-mesh, spin-polarised): 64 min on 32 vCPUs (Intel Xeon).", "PBEsol+U single point (7 atoms, 72 k-points, spin-polarised): 45 s on 4 vCPUs (Intel Xeon).", "PBEsol+U single point (7 atoms, 648 k-points): 19 s on 16 vCPUs (Intel Xeon).", "PBEsol+U single point with band energies (7 atoms, 648 k-points, bands at 724 k-points): 19 s on 16 vCPUs (AMD EPYC).", "HSE06 DFPT permittivity and Born charges with their ground state (7 atoms, 294 k-points, further k-points of its own for the field's response, spin-polarised): 65 min on 32 vCPUs (Intel Xeon).", "Together these used 69 vCPU-hours."]}}